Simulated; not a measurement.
{"reaction": "SiCl4 + NH3 → SiCl3(NH2) + HCl", "what": "Exchange of Cl in silicon tetrachloride with NH3, in the gas", "ligands": {"NH2": "amido"}, "about": "Each species is calculated as one uncharged molecule in vacuum, in its lowest form found, whatever its form in a real solid, liquid or vapour. Molecules are chosen to fill series, and some have never been made.", "series": ["Exchange of Cl in MCl4 with NH3, in the gas", "Exchange of X in SiCl3X with NH3, in the gas", "Exchange of X in SiX4 with NH3, in the gas", "Exchange of Cl in SiCl3Z with NH3, in the gas", "Exchange of Cl in SiClZ3 with NH3, in the gas", "Exchange of Cl in SiCl4 with a co-reactant, in the gas"], "method": {"program": "The DFT code, in Gaussian basis sets, with all electrons and scalar relativity (X2C).", "structures": "Shapes, conformers and spins were searched with the learned potential OrbMol-v2. The lowest few of each spin were then relaxed in PBE0-D3(BJ), which also gave the harmonic vibrations. That used x2c-TZVPPall on C and H, and the energies' basis on other atoms.", "energies": "Single points on those structures, each with a search for lower electronic states, in x2c-TZVPPall (quadruple zeta from K on) with added diffuse functions, and with no counterpoise correction. Open shells are unrestricted, and so is a singlet where that lowers it. Each species has the spin that is lowest in ωB97M-V, which is the main method. ωB97M(2) is a double hybrid.", "CCSD(T)": "On restricted Hartree–Fock orbitals, in x2c-TZVPPall, plus MP2's change on going to x2c-QZVPPall with added diffuse functions. Hf to Hg instead have cc-pwCVTZ-PP and cc-pwCVQZ-PP, with core potentials. The valence is correlated, with any shells just under it, and the rest is frozen. It isn't extrapolated to a complete basis.", "thermal_terms": "An ideal gas at 1 bar, of rigid rotors with PBE0-D3(BJ)'s unscaled harmonic vibrations. The entropy of modes under about 100 cm⁻¹ is damped by Grimme's formula. Only one conformer counts, so entropies and free energies of floppy molecules are rough. All the methods share these terms, and the spin–orbit shift.", "charges_and_bond_orders": "Intrinsic charges and spin populations come from the DFT code's own form of intrinsic atomic orbitals, and bond orders are Wiberg–Mayer indices in similar orbitals.", "spin_orbit_coupling": "Only degenerate radicals' first-order lowering is counted, from their PBE0 orbitals, or for a free atom from the DFT code's built-in PBE atom."}, "check_against_measurements": "On 30 measured exchange enthalpies (nearly all the mean, per ligand, of replacing all of a centre's halides, methyls or hydrides with HF or water), ωB97M-V is off by a mean of 5 kJ/mol (11%), and passes the marks that were set beforehand. Its changes between like molecules are 19% off, and 58 of the 58 clear ones have the right sign. The other methods' mean errors are PBE0-D3(BJ) 15% on 32, r²SCAN-D4 10% on 32, ωB97M(2) 9.7%, CCSD(T) 7.6%. Cases that the two ωB97M functionals were probably fitted to don't count for those.", "check_of_the_search": "Of 139 random reactions that were searched again, with 2.5 times the effort and other random starts, 0 of 263 species and 2 of 32 saddles came out over 4 kJ/mol lower. The largest fall in a barrier was 41 kJ/mol (13%). The reaction enthalpies moved by a mean of 0.1 kJ/mol (0.04%). That leaves out 1 whose repeat hadn't ended.", "products_less_reactants": {"enthalpy_at_298_K_kJ_per_mol": {"ωB97M-V": 14.5, "PBE0-D3(BJ)": 17.2, "r²SCAN-D4": 16.8, "ωB97M(2)": 14.0, "CCSD(T)": 13.4}, "agreement": "The 5 values agree on its sign. They span 4 kJ/mol, or 26% of ωB97M-V's.", "its_parts_kJ_per_mol": {"ωB97M-V electronic energy": 22.7, "spin–orbit shift": 0.0, "PBE0-D3(BJ) zero-point energy": -8.7, "heating to 298 K": 0.6}, "PBE0-D3(BJ)_entropy_at_298_K_J_per_mol_K": 21, "ωB97M-V_Gibbs_energy_at_1_bar_kJ_per_mol": {"298 K": 8, "500 K": 4, "700 K": -2}, "D3(BJ)_dispersion's_part_of_PBE0's_value_kJ_per_mol": 0.3}, "barrier": {"path": "One step, in the reactant's spin, in which one molecule of the co-reactant binds to the centre, and passes a hydrogen to the leaving ligand's donor atom. No other mechanism was searched, and one may be faster. Any complex of the two reactants isn't calculated here. Where a Lewis acid meets a base such as NH3 or H2O, the barrier from their complex can be higher by 100 kJ/mol or more.", "search": "It's the lowest found in 16 tries with the learned potential OrbMol-v2, refined in PBE0-D3(BJ). It was followed downhill to both sides in PBE0-D3(BJ) too.", "check_against_measurements": "This kind of step is unchecked, as the check had no such case. A check on 9 measured activation energies (of β-hydride elimination from alkyls of B, Al and Ga, and of the decay of SiH4, Si2H6 and GeH4) missed its marks, as only 5 gave a saddle in PBE0. With ωB97M-V added for such saddles, 9 of the same cases give one, and ωB97M-V is off by a mean of 10 kJ/mol (6.3%), and most on Si2H6, whose saddle lies under its products. Its changes between like molecules are 83% off, and too few are clear for a verdict.", "from_the_separate_reactants_to_the_saddle_without_tunnelling": {"enthalpy_at_298_K_kJ_per_mol": {"ωB97M-V": 71.8, "PBE0-D3(BJ)": 63.3, "r²SCAN-D4": 64.4, "ωB97M(2)": 75.6, "CCSD(T)": 78.4}, "agreement": "The 5 values agree on its sign. They span 15 kJ/mol, or 21% of ωB97M-V's.", "its_parts_kJ_per_mol": {"ωB97M-V electronic energy": 71.7, "spin–orbit shift": 0.0, "PBE0-D3(BJ) zero-point energy": 5.4, "heating to 298 K": -5.3}, "PBE0-D3(BJ)_entropy_at_298_K_J_per_mol_K": -139, "ωB97M-V_Gibbs_energy_at_1_bar_kJ_per_mol": {"298 K": 113, "500 K": 142, "700 K": 171}, "D3(BJ)_dispersion's_part_of_PBE0's_value_kJ_per_mol": -10.8}, "saddle_in_PBE0-D3(BJ)": {"imaginary_wavenumber_cm⁻¹": 201, "breaking": [{"bond": "N–H", "length_Å": 1.106, "order": 0.61}, {"bond": "Si–Cl", "length_Å": 2.879, "order": 0.18}], "forming": [{"bond": "Cl–H", "length_Å": 1.776, "order": 0.26}, {"bond": "Si–N", "length_Å": 1.83, "order": 0.63}], "moving_hydrogen's_intrinsic_charge_e": 0.32, "centre's_intrinsic_charge_e": 1.22, "atoms_Å": "Si 0.000 0.000 0.000; Cl 1.268 -1.506 -0.393; Cl 1.226 1.492 0.740; Cl -1.415 -0.197 1.410; Cl -1.828 -1.551 -1.594; N -0.574 0.884 -1.496; H -1.234 0.094 -1.901; H -1.078 1.737 -1.267; H 0.192 1.115 -2.123"}}, "rates": {"method": "Transition-state theory for this one path, with no tunnelling or recrossing, for a free precursor molecule in 100 Pa of the co-reactant. It's capped where the step or its reverse would outrun the collisions of hard spheres 5 Å across. Where the two bind by over about 90 kJ/mol, most of the precursor can be held as their complex, and reacts more slowly than this. It's the forward rate alone, in the high-pressure limit, so a small molecule at a reactor's pressure can be far slower, and a surface far faster. The rates aren't checked against measurements, and an error of 10 kJ/mol changes one 8-fold at 300 °C. The methods share their entropies, whose error can be tenfold too, and isn't in the spread.", "200 °C": {"log10_of_the_rate_per_s": {"ωB97M-V": -5.3, "PBE0-D3(BJ)": -4.3, "r²SCAN-D4": -4.5, "ωB97M(2)": -5.7, "CCSD(T)": -6.0}, "spread_across_methods_in_powers_of_ten": 1.7, "in_ωB97M-V": {"set_by": "the saddle", "ΔH_kJ_per_mol": 71, "log10_of_the_prefactor_of_exp(−ΔH/RT)_per_s": 2.6}}, "300 °C": {"log10_of_the_rate_per_s": {"ωB97M-V": -3.9, "PBE0-D3(BJ)": -3.1, "r²SCAN-D4": -3.2, "ωB97M(2)": -4.2, "CCSD(T)": -4.5}, "spread_across_methods_in_powers_of_ten": 1.4, "in_ωB97M-V": {"set_by": "the saddle", "ΔH_kJ_per_mol": 71, "log10_of_the_prefactor_of_exp(−ΔH/RT)_per_s": 2.6}}, "400 °C": {"log10_of_the_rate_per_s": {"ωB97M-V": -2.9, "PBE0-D3(BJ)": -2.2, "r²SCAN-D4": -2.3, "ωB97M(2)": -3.1, "CCSD(T)": -3.4}, "spread_across_methods_in_powers_of_ten": 1.2, "in_ωB97M-V": {"set_by": "the saddle", "ΔH_kJ_per_mol": 72, "log10_of_the_prefactor_of_exp(−ΔH/RT)_per_s": 2.7}}}, "species": [{"species": "SiCl4", "name": "silicon tetrachloride", "formula": "Cl4Si", "spin": "singlet", "starts_relaxed": {"by the learned potential": 16, "by DFT, until clearly higher": 3}, "in_PBE0-D3(BJ)": {"bonds_to_the_centre": [{"ligand": "Cl", "count": 4, "distances_Å": {"Si–Cl": 2.022}, "bond_order": 0.91, "relaxed_force_constant_N_per_m": 307, "ligand's_intrinsic_charge_e": -0.28}], "angles_degrees": {"Cl–Si–Cl": [109, 110]}, "centre's_charge_e": {"intrinsic": 1.13, "Bader": 2.96}, "dipole_moment_D": 0.0, "highest_filled_level_eV": -9.56, "orbital_gap_eV": 8.68, "zero_point_energy_kJ_per_mol": 19.2, "entropy_at_298_K_J_per_mol_K": 332, "strongest_harmonic_infrared_bands_[cm⁻¹,km/mol]": [[216, 16], [619, 517]], "atoms_Å": "Si 0.000 0.000 0.000; Cl 1.470 -1.113 -0.829; Cl 0.622 1.916 0.169; Cl -0.445 -0.730 1.832; Cl -1.647 -0.074 -1.170"}}, {"species": "NH3", "name": "ammonia", "formula": "H3N", "smiles": "N", "spin": "singlet"}, {"species": "SiCl3(NH2)", "name": "aminotrichlorosilane", "formula": "H2Cl3NSi", "spin": "singlet", "starts_relaxed": {"by the learned potential": 24, "by DFT, until clearly higher": 3}, "in_PBE0-D3(BJ)": {"bonds_to_the_centre": [{"ligand": "Cl", "count": 2, "distances_Å": {"Si–Cl": 2.032}, "bond_order": 0.89, "relaxed_force_constant_N_per_m": 296, "ligand's_intrinsic_charge_e": -0.31}, {"ligand": "Cl", "count": 1, "distances_Å": {"Si–Cl": 2.043}, "bond_order": 0.86, "relaxed_force_constant_N_per_m": 280, "ligand's_intrinsic_charge_e": -0.32}, {"ligand": "NH2", "count": 1, "distances_Å": {"Si–N": 1.683}, "bond_order": 0.9, "relaxed_force_constant_N_per_m": 444, "ligand's_intrinsic_charge_e": -0.32}], "angles_degrees": {"Cl–Si–Cl": [107, 111], "Cl–Si–N": [108, 115]}, "centre's_charge_e": {"intrinsic": 1.26, "Bader": 3.02}, "dipole_moment_D": 2.35, "highest_filled_level_eV": -8.4, "orbital_gap_eV": 7.85, "zero_point_energy_kJ_per_mol": 83.2, "entropy_at_298_K_J_per_mol_K": 359, "strongest_harmonic_infrared_bands_[cm⁻¹,km/mol]": [[344, 141], [592, 360], [848, 89], [922, 120], [1567, 72]], "atoms_Å": "Si 0.000 0.000 0.000; Cl -0.602 -1.323 -1.420; Cl 0.268 1.853 -0.788; Cl -1.519 0.146 1.359; N 1.474 -0.527 0.618; H 2.049 0.090 1.168; H 1.614 -1.496 0.852"}}, {"species": "HCl", "name": "hydrogen chloride", "formula": "HCl", "smiles": "Cl", "spin": "singlet"}], "run_times": ["search over shapes, conformers and spins, with the learned potential OrbMol-v2, 4 runs (2 to 7 atoms): 9 to 33 s each on 4 vCPUs (AMD EPYC, Intel Xeon).", "PBE0-D3(BJ) relaxations and vibrations, in the DFT code, 4 runs (2 to 7 atoms): 4 to 117 s each on 4 vCPUs (AMD EPYC).", "single points in four functionals, with PBE0's charges and bond orders, in the DFT code, 5 runs (2 to 9 atoms): 8 to 51 s each on 4 vCPUs (AMD EPYC).", "CCSD(T) in a triple-zeta basis, and MP2 in a quadruple-zeta one, in the DFT code, 2 runs (5 to 7 atoms): 15 to 20 s each on 8 vCPUs (AMD EPYC).", "CCSD(T) in a triple-zeta basis, and MP2 in a quadruple-zeta one, in the DFT code, 2 runs (2 to 4 atoms): 3 s each on 4 vCPUs (AMD EPYC).", "search for the saddle point, with the learned potential OrbMol-v2 (9 atoms): 68 s on 4 vCPUs (AMD EPYC).", "PBE0-D3(BJ) saddle search and vibrations, in the DFT code (9 atoms): 308 s on 4 vCPUs (AMD EPYC).", "CCSD(T) in a triple-zeta basis, and MP2 in a quadruple-zeta one, in the DFT code (9 atoms): 28 s on 16 vCPUs (AMD EPYC)."]}